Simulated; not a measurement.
{"formula": "MnCuZn4", "space_group": "P4/mmm", "property": "optical response and colour of a metal", "method": {"name": "r²SCAN", "program": "dft", "known_error": "In our tests on 21 metals, its reflectance near 633 nm missed the measured one by 4 percentage points in the median, but by 19 to 28 in copper, TiN and AuAl₂, and in an earlier test by 38 in VN."}, "notes": ["The spectrum is that of independent particles, without local fields or spin–orbit coupling. The free electrons' damping isn't calculated, but taken as 0.1 eV. The transitions between bands are smeared by 0.1 eV, and their lifetimes, which would smooth peaks and dips, are left out.", "A reflectance is a flat surface's at normal incidence, and the colour is that of its mirror reflection in daylight. They and ε are means over polarisations. The film is free-standing and has that mean ε, and the sunlight is AM1.5G. The sphere is far smaller than the wavelength, and a value for a range is a mean over photon energy. The dip is the lowest clear local minimum from 390 to 750 nm, and its place is only rough.", "These are the figures of the magnetic order that is given, and can change much with that order. The plasma energy and colour can be far off if the moments are false.", "The lowest plasmon is taken as the first energy at which ε₁ rises through zero with an ε₂ under 2, or under 5 if that zero is sharp. The strongest peak of energy loss can lie far higher. Over 8 eV ε₁ often grazes zero, so the plasmon can be many eV wide, and another zero could have counted. Its energy hasn't been tested against measurement.", "The remaining notes are on the crystal's structure and ground state.", "r²SCAN can give a metal moments that are too large, or that the real one lacks, and can choose the wrong order."], "values": {"unscreened_plasma_energy_of_free_electrons_eV": 7.45, "least_unscreened_plasma_energy_over_polarisations_eV": 7.19, "polarisation_of_plasmon_and_onset": "none, as they are those of the mean ε", "lowest_plasmon_eV": 13.5, "interband_onset_eV": null, "reflectance_percent": {"450 nm": 54, "550 nm": 59, "633 nm": 61, "650 nm": 61}, "permittivity_at_633_nm": {"ε1": -7.4, "ε2": 18}, "dip_in_reflectance": {"wavelength_nm": 460, "reflectance_percent": 54}, "interband_ε2": {"0.5 eV": 41, "0.75 eV": 38, "1 eV": 24, "1.25 eV": 22, "1.5 eV": 15, "2 eV": 17, "3 eV": 17, "5 eV": 5.8}, "plasmonic_quality_−ε1/ε2_at_633_nm": 0.42, "colour_CIELAB": {"L*": 81, "a*": -1, "b*": 4, "C*": 4}, "sunlight_absorbed_by_an_opaque_piece_percent": 30, "daylight_through_a_10_nm_film_percent": 24, "width_of_hyperbolic_range_eV": 0.0, "absorption_of_a_small_sphere_in_water_um2_per_um3": {"400 to 700 nm": 15, "700 to 1350 nm": 4.4}, "mean_interband_ε2_from_800_to_2500_nm": 27}, "structure": {"cell": {"a": 2.841, "c": 10.085}, "sites": [["Mn", "1a", 0, 0, 0], ["Cu", "1d", 0.5, 0.5, 0.5], ["Zn", "2g", 0, 0, 0.3476], ["Zn", "2h", 0.5, 0.5, 0.177]], "relaxed_in": "r²SCAN", "starting_structure": "a calculated one from the Alexandria database"}, "ground_state": {"method": "r²SCAN", "program": "dft", "energy_above_hull_meV_per_atom": 39, "magnetic_order": "ferromagnetic"}, "notes_on_the_results": {"notes": ["The free electrons' plasma energy is 7.45 eV (7.6 across c and 7.2 along c). With the transitions between bands, the lowest plasmon lies at 13.50 eV, where the mean ε₁ rises through zero and ε₂, with the free electrons' part, is 0.91.", "The mean ε₂ of the transitions between bands is already over 1 at 0.3 eV, the lowest energy that is looked at, so no onset is given. A clear window, in which it stays under 1 just above the plasmon, is looked for only where the plasmon lies under 5 eV.", "At 633 nm, by axis, ε is −4.9 + 16i across c and −13 + 20i along c. Depending on the polarisation, it reflects 57% across c and 68% along c, a contrast of 11 points.", "The absorption of a small sphere of it in water has no strong, clear peak between 0.5 and 5 eV, but rises to 86 μm² per μm³ by 5 eV. The sphere's plasmon needs ε₁ near −3.5 and a small ε₂."]}, "run_times": {"this_property": ["r²SCAN single point with independent-particle optics (6 atoms, 1,296 k-points, 324-point k-mesh for the optics, 75 bands, k·p interpolation between the k-points, spin-polarised): 94 s on 4 vCPUs (AMD EPYC)."]}}